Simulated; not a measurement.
{"formula": "Ba4Ru3O10", "space_group": "Cmce", "property": "the elastic constants, and the bulk, shear and Young's moduli, in HSE06", "method": {"name": "small strains in HSE06, starting from the crystal as relaxed in HSE06", "program": "dft", "run_in": "HSE06", "as_run": ["The DFT code strained the relaxed crystal in HSE06. Its stresses aren't corrected for its coarse k-mesh, since we make no such correction for a magnetic insulator."], "in_general": "The crystal is relaxed in HSE06, with D3 dispersion if its ground state is in HSE06+D3 or has layers, chains or molecules, and strained slightly along each independent direction, in its magnetic order. Each cell's atoms are relaxed on a coarse k-mesh, and r²SCAN's change of stress on a fine one corrects for that, except in magnetic, correlated or nearly gapless insulators. The moduli are Hill's means at 0 K. The DFT code relaxes the crystal and each strained cell's atoms, and gives the stresses. Our own scripts combine them and fit the constants."}, "notes": ["The DFT code strained the relaxed crystal in HSE06. Its stresses aren't corrected for its coarse k-mesh, since we make no such correction for a magnetic insulator."], "structure": {"cell": {"a": 5.774, "b": 13.216, "c": 13.06}, "sites": [["Ba", "8f", 0, 0.0359, 0.3618], ["Ba", "8f", 0, 0.2391, 0.1101], ["Ru", "4a", 0, 0, 0], ["Ru", "8f", 0, 0.1224, 0.8515], ["O", "8e", 0.25, 0.38, 0.25], ["O", "8f", 0, 0.0343, 0.153], ["O", "8f", 0, 0.2346, 0.354], ["O", "16g", 0.2307, 0.1113, 0.9624]], "relaxed_in": "HSE06", "starting_structure": "a calculated one from the Materials Project"}, "values": {"bulk_modulus_in_HSE06_in_GPa": 108, "shear_modulus_in_HSE06_in_GPa": 49, "Young's_modulus_in_HSE06_in_GPa": 128}, "notes_on_the_results": {"notes": ["Elastic constants in GPa (atoms relaxed under strains of about 1%, x along a and y in the plane of a and b): C₁₁ = 187, C₁₂ = 76.2, C₁₃ = 66.9, C₂₂ = 185, C₂₃ = 78.2, C₃₃ = 158, C₄₄ = 53.4, C₅₅ = 44.9, C₆₆ = 45.4.", "A polycrystal, by Hill's mean: bulk modulus 108 GPa, shear modulus 49.0 GPa, Young's modulus 128 GPa, Poisson's ratio 0.30."]}, "run_times": {"this_calculation": ["HSE06 relaxation in a fixed cell for the elastic constants, 7 runs (34 atoms, 12 k-points, spin-polarised): from 2.2 min (6 steps) to 7.0 min (7 steps) on 16 vCPUs, summing to 26 min."]}}